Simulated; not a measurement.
{"formula": "HoNiBi", "space_group": "F-43m", "property": "lattice thermal conductivity", "of": {"temperature_K": 600}, "method": {"name": "the phonons' Boltzmann equation with three-phonon, four-phonon and isotope scattering, and wave-like tunnelling between branches, on forces from r²SCAN", "program": "Our DFT code, phono3py 4.13 and FourPhonon 1.3, with our own scripts for the force constants", "known_error": "In our test of r²SCAN near 300 K on 44 crystals that are bonded in three dimensions, it lay typically 13% above single crystals' measured values and 50% above polycrystals', and one in ten was off by a factor of 2."}, "notes": ["The crystal is taken as perfectly ordered, and any mixing of its elements on one kind of site, as in a solid solution, would usually lower the conductivity, and greatly if their masses differ widely.", "The conductivity is a mean over directions, for the perfect lattice as it is at 0 K, whether or not that survives to this temperature.", "The force constants were fitted to the forces in 78 randomly displaced supercells, without the long-range forces of Born charges, for which the crystal's gap in r²SCAN is too narrow.", "The strongest bonds set the cubic forces' share, which says little of a loosely held atom.", "The carriers' medians are weighted by the heat that each mode carries, and that of the free path needn't be the product of the other two. These medians follow whichever modes still carry the heat, so more scattering can raise them.", "Branches are counted from the lowest at each wavevector.", "The phonons' mesh has 4,913 wavevectors, and a listed mode's share of the heat is that of all its equivalent wavevectors together. The modes nearest Γ also stand for the longer waves that the mesh misses, so their shares, and those of the lowest frequencies, depend on the mesh.", "Tunnelling between branches is in the conductivity, and is left out of the shares of the heat and of the medians.", "The grains' walls are taken to scatter every phonon.", "The 4f levels of Ho, which scatter phonons and hold heat in a real crystal, are left out.", "Wavevectors q are in the reciprocal axes of the conventional cell.", "The vibrations are calculated without spin–orbit coupling, which can shift them with such heavy atoms.", "Our tests of these vibrations against measurement had no crystal with a partly filled 4f shell in the core.", "The remaining notes are on the crystal's structure and ground state.", "Ho is calculated as trivalent, with its 4f electrons held in the core, so their moment and levels are left out. Its PAW file is pslibrary's, regenerated with an added f projector that was set by agreement with VASP.", "Without spin–orbit coupling, the gap in r²SCAN of a compound of Pb, Bi or Po can be far wider than the real one, as it is in PbTe and Bi₂Te₃.", "The ground state's values with spin–orbit coupling are our DFT code's without it, plus the changes that VASP finds in r²SCAN, since our DFT code can't add it with our PAW files that hold 4f electrons in the core."], "caution": "The crystal's structure or ground state is in some doubt; see the notes after the results.", "values": {"conductivity_W_per_m_K": 5.3, "isotopically_pure_conductivity_W_per_m_K": 5.3, "conductivity_in_100_nm_grains_W_per_m_K": 4.0, "frequency_below_which_heat_is_carried_in_100_nm_grains_cm-1": {"50%": 73, "90%": 120}, "percent_of_heat_by_the_lowest_three_branches_in_100_nm_grains": 79, "lattice_thermal_diffusivity_mm2_per_s": 2.8, "isochoric_heat_capacity_MJ_per_m3_K": 1.87, "heat_carriers": {"median_free_path_nm": 17, "median_speed_km_per_s": 2.1, "median_lifetime_ps": 7.7, "percent_of_heat_capacity_that_carries_half_the_heat": 3.8}, "frequency_below_which_heat_is_carried_cm-1": {"50%": 65, "90%": 117}, "percent_of_heat_by_frequency_cm-1": {"0 to 20": 3, "20 to 40": 24, "40 to 60": 18, "60 to 80": 22, "80 to 100": 15, "100 to 120": 9, "120 to 140": 7, "over 140": 1}, "percent_of_heat_by_branch": {"1": 22, "2": 26, "3": 35, "4": 10, "5": 4, "6": 3, "7 to 9": 0}, "modes_that_carry_the_most_heat": [{"branch": 3, "at": "q = (1/17, 1/17, 1/17)", "equivalent_wavevectors": 8, "frequency_cm-1": 20, "speed_km_per_s": 3.8, "lifetime_ps": 150, "percent_of_heat": 7.6}, {"branch": 3, "at": "q = (2/17, 0, 0)", "equivalent_wavevectors": 6, "frequency_cm-1": 25, "speed_km_per_s": 4.1, "lifetime_ps": 48, "percent_of_heat": 2.0}, {"branch": 3, "at": "q = (3/17, 1/17, 1/17)", "equivalent_wavevectors": 24, "frequency_cm-1": 40, "speed_km_per_s": 3.9, "lifetime_ps": 18, "percent_of_heat": 2.0}, {"branch": 1, "at": "q = (3/17, 1/17, 1/17)", "equivalent_wavevectors": 24, "frequency_cm-1": 22, "speed_km_per_s": 2.1, "lifetime_ps": 57, "percent_of_heat": 1.9}, {"branch": 2, "at": "q = (3/17, 1/17, 1/17)", "equivalent_wavevectors": 24, "frequency_cm-1": 23, "speed_km_per_s": 2.3, "lifetime_ps": 45, "percent_of_heat": 1.8}, {"branch": 1, "at": "q = (2/17, 2/17, 0)", "equivalent_wavevectors": 12, "frequency_cm-1": 18, "speed_km_per_s": 2.0, "lifetime_ps": 100, "percent_of_heat": 1.8}, {"branch": 3, "at": "q = (2/17, 2/17, 0)", "equivalent_wavevectors": 12, "frequency_cm-1": 33, "speed_km_per_s": 3.7, "lifetime_ps": 24, "percent_of_heat": 1.4}, {"branch": 3, "at": "q = (5/17, 3/17, 1/17)", "equivalent_wavevectors": 48, "frequency_cm-1": 68, "speed_km_per_s": 3.4, "lifetime_ps": 8.3, "percent_of_heat": 1.3}], "heat_capacity_weighted_anharmonic_linewidth_percent_of_frequency": 1.9, "cubic_forces_at_classical_thermal_displacements_percent_of_harmonic": 21, "four_phonon_percent_of_heat_carrying_phonons_scattering": 12, "tunnelling_percent_of_conductivity": 2}, "structure": {"cell": {"a": 6.407}, "sites": [["Ho", "4a", 0, 0, 0], ["Ni", "4c", 0.25, 0.25, 0.25], ["Bi", "4b", 0.5, 0.5, 0.5]], "relaxed_in": "r²SCAN", "starting_structure": "a calculated one from the Materials Project"}, "ground_state": {"method": "r²SCAN", "program": "our DFT code", "energy_above_hull_meV_per_atom": 0, "magnetic_order_without_4f_moments": "none"}, "notes_on_the_results": {"notes": ["The conductivity would be 17% higher without four-phonon scattering, and 3% lower in the relaxation-time approximation.", "Our own correction for the longest sound waves, which phono3py's mesh samples poorly, gives 6% of the conductivity.", "By the fitted force constants, the lowest optical mode at Γ is 134 cm⁻¹, with 50% of its kinetic energy on Ho and 48% on Bi; and the lowest mode of the waves that double the cell, at X, is 68 cm⁻¹, moving the atoms mostly along the wavevector, with 53% of its kinetic energy on Bi and 47% on Ho. A mode can be low because its atoms are heavy, so these shares needn't show which atom is held most loosely.", "A separate calculation of its harmonic spectrum, by frozen waves, found no imaginary mode at its own wavevectors.", "The remaining notes are on the crystal's structure and ground state.", "The ground state's band edges weren't searched for again with spin–orbit coupling, so its gap with that may be too wide."]}, "run_times": {"this_property": ["Drawing of randomly displaced supercells: 1 s on 4 vCPUs (Intel Xeon).", "Our DFT code, r²SCAN single point, 82 runs: from 16 s (18 atoms, 48 k-points) to 87 s (30 atoms, 80 k-points) on 16 vCPUs (AMD EPYC), summing to 45 min.", "phono3py and FourPhonon, phonon Boltzmann transport with three-phonon scattering and randomly sampled four-phonon processes, after a fit of force constants to given forces (3 atoms, 4,913 three-phonon q-points): 94 s on 16 vCPUs (AMD EPYC).", "Together these used 12 vCPU-hours."]}}